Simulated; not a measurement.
{"formula": "Ba5Ti2N6", "space_group": "P-1", "property": "elastic stiffness", "method": {"name": "r²SCAN, from the stresses under strains of about 1% with the atoms relaxed, at 0 K", "program": "dft", "known_error": "In our tests of r²SCAN on semiconductors and insulators without moments, the bulk modulus was typically 6% from the measured one (167 crystals), and the shear modulus 4%, mostly too high (57)."}, "notes": ["The constants are the independent ones, in Voigt's notation, with x along a and y in the plane of a and b.", "The first three moduli are a polycrystal's, as Hill's means of Reuss's and Voigt's bounds, and they give the sound speeds and the Debye temperature. The hydrostatic bulk modulus is a single crystal's, in the limit of zero pressure. The minimum conductivity is Cahill's estimate of what vibrations alone would carry in the same solid fully disordered, at high temperature, and isn't the crystal's.", "An elastically stable crystal can still have unstable vibrations.", "The remaining notes are on the crystal's structure and ground state.", "The gap in r²SCAN is typically 20 to 30% too narrow, by our tests."], "structure": {"cell": {"a": 6.546, "b": 9.455, "c": 9.835, "alpha": 106.36, "beta": 101.71, "gamma": 108.93}, "sites": [["Ba", "2i", 0.0369, 0.224, 0.047], ["Ba", "2i", 0.1588, 0.3626, 0.446], ["Ba", "2i", 0.1934, 0.4834, 0.8593], ["Ba", "2i", 0.2071, 0.9464, 0.3973], ["Ba", "2i", 0.4248, 0.0906, 0.8753], ["Ti", "2i", 0.4452, 0.6529, 0.3081], ["Ti", "2i", 0.469, 0.7426, 0.7081], ["N", "2i", 0.2331, 0.7453, 0.795], ["N", "2i", 0.2432, 0.6623, 0.1491], ["N", "2i", 0.2548, 0.1986, 0.6659], ["N", "2i", 0.2632, 0.0665, 0.1767], ["N", "2i", 0.3746, 0.7175, 0.4964], ["N", "2i", 0.4557, 0.4369, 0.2734]], "relaxed_in": "r²SCAN", "starting_structure": "a calculated one from the Materials Project"}, "values": {"bulk_modulus_GPa": 63.9, "shear_modulus_GPa": 31.5, "young_modulus_GPa": 81.1, "poisson_ratio": 0.29, "elastically_stable": true, "elastic_constants_GPa": {"C11": 93.6, "C12": 41.6, "C13": 39.2, "C22": 127, "C23": 50.2, "C33": 101, "C44": 35.2, "C55": 34.5, "C66": 29.0, "C14": 1.1, "C15": 1.9, "C16": -5.2, "C24": -8.4, "C25": -4.5, "C26": -2.7, "C34": 1.0, "C35": 0.0, "C36": 1.9, "C45": 6.3, "C46": -5.6, "C56": 1.9}, "density_g_per_cm3": 5.51, "hydrostatic_bulk_modulus_GPa": 63.0, "bulk_modulus_bounds_GPa": [63.0, 64.9], "shear_modulus_bounds_GPa": [30.5, 32.5], "universal_anisotropy_index": 0.35, "bulk_over_shear_modulus": 2.03, "young_moduli_along_x_y_z_GPa": [72.3, 93.0, 73.4], "linear_compressibilities_along_x_y_z_per_TPa": [6.91, 3.52, 5.45], "longitudinal_sound_speed_km_per_s": 4.39, "transverse_sound_speed_km_per_s": 2.39, "mean_sound_speed_km_per_s": 2.67, "debye_temperature_K": 292, "minimum_lattice_thermal_conductivity_W_per_m_K": 0.69}, "ground_state": {"method": "r²SCAN", "program": "dft", "energy_above_hull_meV_per_atom": 0, "magnetic_order": "none"}, "run_times": {"this_property": ["r²SCAN relaxation in a fixed cell for the elastic constants, 13 runs (26 atoms, 45 k-points): from 26 s (3 steps) to 73 s (6 steps) on 16 vCPUs, summing to 9.9 min."]}}